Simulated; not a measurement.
{"formula": "V5Mo2Cr2", "space_group": "P-1", "property": "altermagnetism and spin splitting", "method": {"name": "r²SCAN", "program": "dft", "known_error": "Its classing of a given order agreed with a second analysis for all 137 antiferromagnets in our tests, so it is as sure as the calculated order and structure."}, "notes": ["The remaining notes are on the crystal's structure and ground state.", "r²SCAN puts the magnetic metals Cr, Fe and Co too low in energy beside many of their compounds, so one that has been made can seem unstable, most of all where that element is among its competing phases."], "caution": "The crystal's structure or ground state is in some doubt; see the notes after the results.", "structure": {"cell": {"a": 2.624, "b": 6.504, "c": 7.274, "alpha": 99.83, "beta": 89.71, "gamma": 96.98}, "sites": [["V", "1a", 0, 0, 0], ["V", "2i", 0.1026, 0.3311, 0.5514], ["V", "2i", 0.4458, 0.3285, 0.2267], ["Mo", "2i", 0.2215, 0.6726, 0.1159], ["Cr", "2i", 0.3367, 0.9955, 0.6592]], "relaxed_in": "r²SCAN", "starting_structure": "a calculated one from the Alexandria database"}, "values": {"is_altermagnet": false, "largest_spin_moment_within_a_sphere_μB": 1.52}, "ground_state": {"method": "r²SCAN", "program": "dft", "energy_above_hull_meV_per_atom": 75, "magnetic_order": "antiferromagnetic"}, "notes_on_the_results": {"notes": ["In the calculated order, spins are opposed in all of the Cr–Cr pairs at 2.47 Å and in all at 2.62 Å. The real crystal's pattern can be another.", "It isn't an altermagnet, since a translation takes one spin's atoms to the other's, which makes the two spins' bands the same at every k-point. None of the orders that were searched is one.", "The remaining notes are on the crystal's structure and ground state.", "Only some starts reach its moments, and DFT often gives such a metal moments that the real one lacks, so this one's may not be real."]}}